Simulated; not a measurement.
{"formula": "Ca2ZnSi2O7", "space_group": "P-42_1m", "property": "relaxed structure and formation energy", "method": {"name": "r²SCAN", "program": "dft", "known_error": "On oxides and halides in our tests, it missed measured formation enthalpies by 0.07 eV per atom and volumes by 1% on average. Its competing phases and elements may have used any of our builds. Put on one zero, their energies agreed within 0.13 meV per atom in nine of ten, but about one magnetic run in fifty ended in another state."}, "notes": ["The hull is built from a list of measured and predicted phases of these elements, in the same method. Most of those were relaxed by a learned potential and then loosely by DFT, which in a few left the potential's cell as it was.", "A label such as O1 counts that element's sites, in the structure's order.", "The formation energy is relative to fcc Ca, hcp Zn, diamond Si and O₂ molecules.", "Our list of phases has no other structure of this formula, so none was compared.", "The gap in r²SCAN is typically 20 to 30% too narrow, by our tests."], "caution": "Some of these results are doubtful; see the notes after them.", "values": {"formation_energy_eV_per_atom": -2.996, "energy_above_hull_meV_per_atom": 8, "cohesive_energy_eV_per_atom": 5.9, "band_gap_eV": 4.73, "gap_is_direct": false, "least_direct_gap_eV": 5.01, "density_g_per_cm3": 3.42, "volume_Å3_per_atom": 12.69, "magnetic_order": "none", "dimensions_of_bonding": 3, "is_polar": false, "nearest_neighbours_Å": {"Si–O": 1.6, "Zn–O": 1.93, "Ca–O": 2.39}, "neighbours": {"Ca": "8 O at 2.39 to 2.71 Å", "Zn": "4 O at 1.93 Å [ZnO₄ tetrahedron]", "Si": "4 O (1 at 1.60, 2 at 1.63 and 1 at 1.66 Å) [SiO₄ tetrahedron, angles 101 to 118°]", "O1": "2 Si at 1.66 Å (139° apart) and 2 Ca at 2.45 Å", "O2": "1 Si at 1.60 Å and 3 Ca (1 at 2.44 and 2 at 2.71 Å)", "O3": "1 Si at 1.63 Å, 1 Zn at 1.93 Å (Si–O–Zn 117°) and 2 Ca at 2.39 and 2.67 Å"}, "shortest_distances_of_other_pairs_Å": {"Ca–Si": 3.01, "Zn–Si": 3.03, "Si–Si": 3.11, "Ca–Ca": 3.71, "Ca–Zn": 3.82}, "lowest_mixture_of_other_formulas": [{"formula": "CaSiO3", "space_group": "P-1", "share_of_atoms": 0.833, "formation_energy_eV_per_atom": -3.277, "structure_is_from": "the Materials Project"}, {"formula": "ZnO", "space_group": "P6_3mc", "share_of_atoms": 0.167, "formation_energy_eV_per_atom": -1.636, "structure_is_from": "the Materials Project"}], "energy_above_that_mixture_meV_per_atom": 8}, "measured": ["Measured at an unlisted temperature: a = 7.828 Å and c = 5.014 Å (Louisnathan, Zeitschrift für Kristallographie 130, 427, 1969; COD 9008187). The relaxed volume is 0.9% smaller. In the measured cell, the relaxed fractional coordinates put every atom within 0.04 Å of its measured place.", "The measured melting point is 1698 K (quoted by Kracek, Geological Survey Bulletin 1144-D, 1963).", "The measured static permittivity is 8.21, along c, at constant stress, by capacitance measurement, on a single crystal (Shannon et al., European Journal of Mineralogy, 1992).", "The measured static permittivity is 12.03, in the basal plane, at constant stress, by capacitance measurement, on a single crystal (Shannon et al., European Journal of Mineralogy, 1992).", "The measured refractive index is 1.657, for visible light polarised along c (quoted by Fleischer et al., U.S. Geological Survey Bulletin 1627, 1984).", "The measured refractive index is 1.669, for visible light polarised in the basal plane (quoted by Fleischer et al., U.S. Geological Survey Bulletin 1627, 1984).", "Measured: density 3.396 g/cm³ (hardystonite, single crystal, natural mineral with minor Mg, Mn, Fe).", "Measured: density 3.443 g/cm³ (hardystonite).", "Measured: density 3.357 g/cm³ (hardystonite, X-ray).", "Measured: volume 12.80 Å³/atom (diffraction)."], "structure": {"cell": {"a": 7.81, "c": 4.992}, "sites": [["Ca", "4e", 0.1681, 0.6681, 0.4967], ["Zn", "2a", 0, 0, 0], ["Si", "4e", 0.359, 0.859, 0.066], ["O", "2c", 0, 0.5, 0.8167], ["O", "4e", 0.3584, 0.8584, 0.746], ["O", "8f", 0.0823, 0.1852, 0.7796]], "relaxed_in": "r²SCAN", "before_relaxation": {"source": "a measured one from the Crystallography Open Database", "space_group": "P-42_1m", "cell": {"a": 7.828, "c": 5.014}, "sites": [["Ca", "4e", 0.1678, 0.6678, 0.4939], ["Zn", "2a", 0, 0, 0], ["Si", "4e", 0.3607, 0.8607, 0.0606], ["O", "2c", 0, 0.5, 0.8229], ["O", "4e", 0.36, 0.86, 0.7449], ["O", "8f", 0.0818, 0.1885, 0.7847]]}}, "notes_on_the_results": {"notes": ["A learned potential took the relaxation's first steps, and DFT finished it. Its relaxation looked for no distortion of lower symmetry, except any that an order of spins or orbitals brings. A separate calculation of its harmonic phonons, in the same method, gave an imaginary mode. That may mean that the crystal would distort at 0 K. These values are for the structure as given.", "Through its 8 O, Ca shares a face with 1 Ca, edges with 4 Ca and 3 Si, and corners with 4 Zn and 3 Si. Through its 4 O, Zn shares corners with 8 Ca and 4 Si. Through its 4 O, Si shares edges with 3 Ca, and corners with 3 Ca, 2 Zn and 1 Si (Si–O–Si 139°).", "The relaxed crystal is itself among the listed phases, one from the Materials Project, and the Materials Project or the COD lists a sample in its space group.", "No moments survive from a start with parallel spins.", "The band gap is indirect, from Z to Γ. The least direct gap lies at Γ."]}, "run_times": {"relaxation_and_ground_state": ["The learned potential PET-MAD, first guess at the structure, which DFT may not use (24 atoms): 10 s on 4 vCPUs (Intel Xeon).", "r²SCAN single point, 2 runs (24 atoms): 19 s (128 k-points) and 20 s (45 k-points, spin-polarised) on 4 vCPUs.", "r²SCAN relaxation (24 atoms, 45 k-points, 5 steps): 11 s on 16 vCPUs (Intel Xeon).", "r²SCAN single point with band energies (24 atoms, 45 k-points, bands at 43 k-points): 11 s on 16 vCPUs (AMD EPYC).", "r²SCAN single point with band energies, 2 runs (24 atoms, 45 k-points): 16 s (bands at 7 k-points) and 18 s (bands at 13 k-points) on 4 vCPUs (AMD EPYC).", "Together these used 11 vCPU-minutes."]}}